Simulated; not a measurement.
{"formula": "Ba2PdSi", "space_group": "Amm2", "property": "relaxed structure and formation energy", "method": {"name": "r²SCAN", "program": "dft", "known_error": "On alloys and other crystals with few anions or none in our tests, it missed measured formation enthalpies by 0.05 eV per atom and volumes by 1.5% on average. Its competing phases and elements may have used any of our builds. Put on one zero, their energies agreed within 0.13 meV per atom in nine of ten, but about one magnetic run in fifty ended in another state."}, "notes": ["A learned potential took the relaxation's first steps, and DFT finished it. No distortion of lower symmetry was looked for, except any that an order of spins or orbitals brings, so the crystal may be unstable against one.", "The hull is built from a list of measured and predicted phases of these elements, in the same method. Most of those were relaxed by a learned potential and then loosely by DFT, which in a few left the potential's cell as it was.", "In our tests the cohesive energies of 22 transition metals missed by 0.4 eV per atom on average, and a compound carries its elements' errors in proportion.", "The states at the Fermi level are averaged over about 0.1 eV.", "A label such as Ba1 counts that element's sites, in the structure's order.", "The formation energy is relative to bcc Ba, fcc Pd (ferromagnetic in r²SCAN, unlike the real metal; the moments lower that metal by about 10 meV per Pd atom) and diamond Si."], "caution": "Some of these results are doubtful; see the notes after them.", "values": {"formation_energy_eV_per_atom": -0.579, "energy_above_hull_meV_per_atom": 48, "cohesive_energy_eV_per_atom": 3.79, "band_gap_eV": 0.0, "states_at_fermi_level_per_eV_per_atom": 0.46, "unenhanced_sommerfeld_coefficient_mJ_per_K2_per_mol_of_atoms": 1.07, "density_g_per_cm3": 5.33, "volume_Å3_per_atom": 31.9, "magnetic_order": "none", "dimensions_of_bonding": 3, "is_polar": true, "nearest_neighbours_Å": {"Pd–Si": 2.44, "Ba–Si": 3.26, "Ba–Pd": 3.27}, "neighbours": {"Ba1": "3 Pd (2 at 3.27 and 1 at 3.39 Å), 4 Si at 3.65 Å and 6 Ba (2 at 3.97 and 4 at 4.07 Å)", "Ba2": "3 Si (2 at 3.26 and 1 at 3.40 Å), 4 Pd at 3.65 Å and 6 Ba (2 at 3.97 and 4 at 4.07 Å)", "Pd": "2 Si at 2.44 Å (141° apart) and 7 Ba (2 at 3.27, 1 at 3.39 and 4 at 3.65 Å)", "Si": "2 Pd at 2.44 Å (141° apart) and 7 Ba (2 at 3.26, 1 at 3.40 and 4 at 3.65 Å)"}, "lowest_mixture_of_other_formulas": [{"formula": "BaPdSi", "space_group": "P2_13", "share_of_atoms": 0.5, "formation_energy_eV_per_atom": -0.803, "structure_is_from": "the Materials Project"}, {"formula": "Ba2Pd", "space_group": "R3m", "share_of_atoms": 0.25, "formation_energy_eV_per_atom": -0.452, "structure_is_from": "OQMD"}, {"formula": "Ba2Si", "space_group": "Pnma", "share_of_atoms": 0.25, "formation_energy_eV_per_atom": -0.448, "structure_is_from": "the Materials Project"}], "energy_above_that_mixture_meV_per_atom": 48}, "structure": {"cell": {"a": 4.602, "b": 5.122, "c": 10.825}, "sites": [["Ba", "2a", 0, 0, 0], ["Ba", "2b", 0.5, 0, 0.299], ["Pd", "2a", 0, 0, 0.6872], ["Si", "2b", 0.5, 0, 0.6127]], "relaxed_in": "r²SCAN", "before_relaxation": {"source": "a calculated one from the Open Quantum Materials Database", "space_group": "Amm2", "cell": {"a": 4.587, "b": 5.11, "c": 11.008}, "sites": [["Ba", "2a", 0, 0, 0], ["Ba", "2b", 0.5, 0, 0.2962], ["Pd", "2a", 0, 0, 0.6875], ["Si", "2b", 0.5, 0, 0.6091]]}}, "notes_on_the_results": {"notes": ["Another structure of this formula, one from Alexandria in space group R3m, lies 23 meV per atom below the crystal. That structure has a formation energy of −0.602 eV per atom and 38.4 Å³ per atom, and is listed with 4 atoms in its primitive cell. On its own mesh of k-points, that structure's gap is zero in r²SCAN.", "No moments survive from a start with parallel spins."]}, "run_times": {"relaxation_and_ground_state": ["The learned potential PET-MAD, first guess at the structure, which DFT may not use (4 atoms): 14 s on 4 vCPUs (AMD EPYC).", "r²SCAN single point, 3 runs (4 atoms): from 9 s (256 k-points, light settings) to 12 s (256 k-points, spin-polarised, light settings) on 4 vCPUs (Intel Xeon), summing to 33 s.", "r²SCAN relaxation (4 atoms, 336 k-points, 5 steps): 47 s on 4 vCPUs (Intel Xeon).", "r²SCAN relaxation (4 atoms, 1,760 k-points, 3 steps): 14 s on 16 vCPUs (AMD EPYC).", "r²SCAN single point with band energies (4 atoms, 360 k-points, bands at 284 k-points): 31 s on 4 vCPUs (Intel Xeon).", "Together these used 12 vCPU-minutes."]}}